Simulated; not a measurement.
{"formula": "Fe2O3", "space_group": "Cmcm", "property": "band gap and magnetic moments under pressure", "method": {"name": "r²SCAN+U (U = 2.5 eV on Fe), from cells of slightly less and more volume with the shape and atoms relaxed, at 0 K", "program": "dft", "known_error": "In our tests of r²SCAN on nine mostly stiff crystals without moments, the gap's dE/d ln V was on average 1.0 eV from the measured one and its dE/dP 7 meV per GPa, though a soft crystal's error per GPa can be many times that, and those tests say nothing of a magnet's slopes."}, "notes": ["The remaining notes are on the crystal's structure and ground state.", "In our tests on oxides, the gap in r²SCAN with a U missed measured ones by 0.5 eV on average, and was about as often too wide as too narrow.", "r²SCAN+U can choose the wrong magnetic order, or give one to a crystal that really has none."], "caution": "Some of these results are doubtful; see the notes after them.", "values": {"gap_slope_with_pressure_meV_per_GPa": -14.5, "gap_slope_with_log_volume_eV": 2.77, "least_direct_gap_slope_with_log_volume_eV": null, "log_moment_slope_with_log_volume": 0.14, "hydrostatic_bulk_modulus_GPa": 191}, "measured": ["Measured on Fe2O3 (corundum, R-3c): bulk modulus 206.6 GPa.", "Measured on Fe2O3 (hematite, R-3c): bulk modulus 207 GPa.", "Measured on Fe2O3 (R-3c): bulk modulus 231 GPa (powder, X-ray diffraction under hydrostatic compression below 30 kbar)."], "structure": {"cell": {"a": 2.816, "b": 9.438, "c": 7.19}, "sites": [["Fe", "4a", 0, 0, 0], ["Fe", "4c", 0, 0.2461, 0.25], ["O", "4c", 0, 0.8963, 0.25], ["O", "8f", 0, 0.3616, 0.5761]], "relaxed_in": "r²SCAN+U (U = 2.5 eV on Fe)", "starting_structure": "a calculated one from the Materials Project"}, "ground_state": {"method": "r²SCAN+U", "program": "dft", "energy_above_hull_meV_per_atom": 176, "band_gap_eV": 1.56, "magnetic_order": "ferrimagnetic"}, "notes_on_the_results": {"notes": ["With 2% less and more volume (steps of 0.02 in ln V), and the shape and atoms relaxed, in the same magnetic order, the pressure changes by +4.05 and −3.57 GPa, which is a bulk modulus of 191 GPa. Each 1% of volume changes a by 0.19%, b by 0.25% and c by 0.57%.", "The r²SCAN+U gap changes by −56 meV when squeezed and by +55 meV when stretched, so dE/d ln V is 2.77 eV and dE/dP is −14.5 meV per GPa.", "The least direct gap changes by −70 meV when squeezed and by +7 meV when stretched. Those make no single slope. The squeezed side alone gives a dE/d ln V of 3.50 eV and the stretched side 0.37, and neither counts as a result.", "The integral of the spin density's size, which is 1.75 μB per atom, changes by −0.28% when squeezed and by +0.28% when stretched, so d ln m/d ln V is 0.14.", "In this method a strain lowers the structure's energy, so it is mechanically unstable, and these results are for it with its symmetry kept.", "The remaining notes are on the crystal's structure and ground state.", "The crystal lies 176 meV per atom above another structure of this formula, a measured one (COD 2101167) in space group R-3c.", "Its opposed Fe moments are equal, as in an antiferromagnet, and it counts as ferrimagnetic only because no symmetry relates their sites."]}, "run_times": {"this_property": ["r²SCAN+U relaxation in a fixed cell, 8 runs (10 atoms, 432 k-points, spin-polarised): from 9 s (1 step) to 21 s (4 steps) on 16 vCPUs (AMD EPYC), summing to 2.0 min.", "r²SCAN+U single point with band energies, 3 runs (10 atoms, 432 k-points, bands at 68 k-points, spin-polarised): 9 to 11 s each on 16 vCPUs (AMD EPYC), summing to 30 s.", "Together these used 41 vCPU-minutes."]}}